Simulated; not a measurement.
{"formula": "LaN", "space_group": "P6_3mc", "property": "dielectric response", "method": {"name": "r²SCAN perturbation theory, at 0 K", "program": "dft", "known_error": "In our tests against measurements, in r²SCAN, electronic permittivities of main-group and closed-shell compounds were typically 4% too high (65 crystals), and static ones under 20 were 4% off (85, mostly measured at room temperature)."}, "notes": ["In our tests on crystals that have gaps under 1.5 eV and no Pb or Bi, the electronic permittivity was up to 40% off.", "The indices and the reflectance, at normal incidence, hold well below the gap and above the vibrations, and the polarisability is by Clausius and Mossotti's relation. A single permittivity is a mean over directions, and the single index and the reflectance follow from the mean electronic permittivity. The principal indices are listed lowest first, and the birefringence is their spread.", "Tensors have x along a and y in the plane of a and b, and a Born tensor is that of the atom at its site's listed position, with a row for each direction of the field.", "The listed frequencies are harmonic, at Γ and transverse, with each degenerate set given once. Stability away from Γ wasn't calculated.", "The static permittivity is for a cell that keeps its shape, so it leaves out any part from a piezoelectric strain.", "The remaining notes are on the crystal's structure and ground state.", "The gap in r²SCAN is typically 20 to 30% too narrow, by our tests."], "caution": "Some of these results are doubtful; see the notes after them.", "structure": {"cell": {"a": 4.157, "c": 5.857}, "sites": [["La", "2b", "1/3", "2/3", 0], ["N", "2b", "1/3", "2/3", 0.4207]], "relaxed_in": "r²SCAN", "starting_structure": "a calculated one from the Alexandria database"}, "values": {"static_permittivity": 17.4, "electronic_permittivity": 6.55, "ionic_permittivity": 10.9, "refractive_index": 2.56, "principal_refractive_indices": [2.538, 2.569, 2.569], "birefringence": 0.031, "reflectance_below_the_gap": 0.192, "electronic_polarisability_Å3_per_formula_unit": 6.79, "static_permittivity_tensor": [[16.0, 0, 0], [0, 16.0, 0], [0, 0, 20.3]], "electronic_permittivity_tensor": [[6.6, 0, 0], [0, 6.6, 0], [0, 0, 6.44]], "born_charges_e": [{"site": "La", "mean": 3.56, "tensor": [[3.57, 0, 0], [0, 3.57, 0], [0, 0, 3.53]]}, {"site": "N", "mean": -3.56, "tensor": [[-3.57, 0, 0], [0, -3.57, 0], [0, 0, -3.53]]}], "infrared_active_frequencies_cm-1": [282, 347], "permittivity_that_each_adds": [4.64, 6.25], "other_optical_frequencies_cm-1": [94, 191, 322, 388], "highest_polar_longitudinal_frequency_cm-1": 539}, "ground_state": {"method": "r²SCAN", "program": "dft", "energy_above_hull_meV_per_atom": 26, "magnetic_order": "none"}, "notes_on_the_results": {"notes": ["The k-mesh may be coarse for the vibrations. It wasn't refined further, since a small error in their forces would change the static permittivity by under 4%.", "Of the 10.9 that the ions add to the mean permittivity, 6.25 comes from the vibration at 347 cm⁻¹ (kinetic energy 91% N) and 4.64 from that at 282 cm⁻¹ (91% N). The polar vibrations' mean frequency, weighted by what each adds and taken over inverse squares, is 314 cm⁻¹.", "The lowest optical vibration's kinetic energy is 92% La, and the highest one's 100% N.", "The remaining notes are on the crystal's structure and ground state.", "The crystal lies 26 meV per atom above another structure of this formula, one from our own calculations in space group I4mm.", "Another structure of this formula, a measured one (COD 1537959) in space group Fm-3m, lies 15 meV per atom below the crystal."]}, "run_times": {"this_property": ["r²SCAN DFPT Γ-point phonons, permittivity and Born charges with their ground state (4 atoms, 245 k-points, further k-points of its own for the field's response): 39 s on 4 vCPUs (Intel Xeon)."]}}